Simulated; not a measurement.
{"film": "amorphous Ga–Zn oxide (Ga:Zn = 1:2)", "defect": "one added H", "method": "Plane-wave PAW DFT in VASP 6.6.1, with the potentials In_d, Ga_d_GW, Zn, O and H, at 450 eV, in a periodic amorphous cell of about 72 metal atoms, made self-consistent at the one k-point (¼, ¼, ¼). Each run begins with a rough one in PBEsol, which in a charged cell gives a BRMIX warning, as it starts from neutral atoms. Every run is a single point at a structure that r²SCAN relaxed in our DFT code, in a cell that a learned potential had quenched. A defect's structure is a minimum from a search about one site. It needn't be the lowest there, nor its charge the stable one. The cell has one defect for about 100 O, and a uniform background cancels any charge. Its O are matched to the perfect film's by the least movement, which also names any vacant site, and a distance from the defect is from the nearest of that site and its H. r²SCAN and LAK are meta-GGAs, and HSE06 is a screened hybrid. A shift is a core electron's binding energy, as XPS sees it, less its element's mean in the perfect cell. An initial-state shift has no hole, and is that of the depth of r²SCAN's 1s level, for the metals too. A shift with the hole comes from the cost in total energy of taking an electron from one atom's O 1s, In 3d, Ga 2p or Zn 2p shell and out of the cell, while the valence electrons relax, without spin, and the atoms and the other core electrons are held. That cost less the 1s level's depth is set against its mean over eight O, or two atoms of that metal, drawn at random from the perfect cell, and the difference is added to the initial-state shift. A defect's cell is aligned with the perfect one on the levels of the half of the atoms that lie furthest from the defect. The atoms described are any hydroxyl's O, the nearest metal to any H on metal and, where electrons are trapped, the nearby metal or pair of metals whose spheres gain most s electrons in r²SCAN. Beside an H, those must also match the metals that hold the electrons in our DFT code. If that leaves no O or no metal, the most changed one is added, which is that within 4 Å whose 1s level the defect moves most, up or down. In, Ga and Zn count as bonded to O within 2.65, 2.35 and 2.5 Å, and to H within 2.45, 2.2 and 2.25, and H to O within 1.3.", "film's_making": "The film is modelled by 7 cubic, periodic and stoichiometric cells of 156 atoms, with no surface and no hydrogen of their own. A learned potential cooled each from a melt, at 30 K/ps from 1,900 to 700 K, at no pressure. Most compositions were cooled more slowly, but those like this one then tend to crystallise. 1 more of this film's cells was dropped for beginning to crystallise. r²SCAN relaxed the cells to zero pressure, though a cube keeps a shear stress of about 1 GPa, and aged them: it put a vacancy (neutral, and +2) or a proton at each O, or a hydride beside each metal atom, relaxed, undid that and relaxed again, and kept any form that was over 0.04 eV lower with no O–O or metal–metal bond. A wider search can still find lower ones. A sputtered or ALD film isn't made so, and its structure may differ.", "known_errors": "An initial-state shift can have the wrong sign beside a defect: in our first 450 or so defects, r²SCAN's hole added 0.4 to 1.0 eV at a hydroxyl, and took 0.3 to 1.0 eV from a metal with trapped electrons, 0.2 ± 0.1 from a hydride's metal and 0.1 ± 0.2 from an O beside a vacancy. Beside a charged defect that was alone, with no free carriers, the shifts would be roughly 0.2 eV higher for each positive charge and lower for each negative one, which can be 100% of them, and that isn't added. The few drawn atoms leave the zero of the shifts with a hole unsure by about 0.04 eV, or 8% of a shift of 0.5 eV. In five defects' cells, a cutoff of 600 eV or four k-points moved r²SCAN's shifts by at most 0.01 eV, or 2% of their mean size. Between gases, such shifts were within about 5% of those of PySCF with all electrons, though each metal had only two or three gases. No larger cell was tried, and no second code has repeated a film.", "lab_check": "Against hydroxyls' measured O 1s shifts in eight crystalline hydroxides and oxyhydroxides, r²SCAN's were 14% (0.16 eV) off on average, mostly too small, which passes our bar of 25%. LAK's and HSE06's were 12% off. In amorphous InGaZnO₄, ZnGa₂O₄ and ZnAl₂O₄, seven separations of O 1s from a metal's line, less the same in that metal's own oxide, were 92% (0.23 eV) off in r²SCAN, which misses that bar, though the sources themselves scatter by 0.1 to 0.3 eV. The shifts of metal–metal bonds in GaSe and InSe had the right sign and were 33% too small, but are too few for a test. No shift at a vacancy or a hydride was checked.", "series": "XPS shifts: added H atoms in amorphous Ga–Zn oxide (Ga:Zn = 1:2)", "cell": {"name": "cell 1, site 154", "atoms_with_no_defect": "Ga24 Zn48 O84", "side_Å": 12.56, "film's_density_g/cm³": 5.14}, "charge": "+1", "hydrogen_is": "a hydroxyl", "atoms_within_4_Å_of_the_defect_or_described_below,_by_their_numbers_in_this_cell,_xyz_in_Å": "H 156: 0.00 0.00 0.00; O 79: -0.45 0.76 -0.42; O 154: 0.81 -1.14 1.74; Zn 28: -1.26 1.78 1.13; Zn 26: 1.10 2.19 -0.51; Zn 61: -0.81 0.04 -2.39; O 122: 2.51 0.96 -0.81; O 92: 0.63 -1.24 -2.44; Zn 54: 2.30 -0.88 -1.44; Ga 20: -0.75 -0.76 2.72; O 81: -2.17 -1.26 1.66; O 142: -0.67 1.07 2.90; Zn 34: 1.19 -2.91 0.84; O 98: 0.26 3.07 1.10; Zn 69: -0.09 -2.88 -1.74; O 86: -2.65 -0.48 -2.28; Zn 37: -3.36 0.77 -1.03; O 141: 2.73 -2.38 -0.29; Ga 14: 2.33 -0.66 2.71; O 76: 2.63 1.17 2.26; Zn 31: 0.95 2.23 2.76; O 126: -0.70 -3.62 0.01; O 140: -2.90 2.32 0.31; Zn 68: 3.76 0.63 0.69; Ga 13: -2.08 -3.09 1.17; O 139: -0.54 1.42 -3.69", "atoms": [{"line": "O 1s of atom 79", "is": "a hydroxyl's O", "neighbours_(and_how_many_O_each_metal_has)": "Zn at 2.03 Å (4 O), Zn at 2.12 Å (4 O), Zn at 2.13 Å (4 O); H at 0.972 Å", "from_the_defect_Å": 0.97, "in_the_perfect_film": "Zn at 1.94 Å (4 O), Zn at 1.96 Å (4 O), Zn at 2.12 Å (4 O), Zn at 2.12 Å (4 O)", "moved_from_there_Å": 0.75, "initial-state_shift_in_r²SCAN_eV": 1.07, "of_which_the_change_from_the_perfect_film_eV": 1.27, "shift_with_the_hole_eV": {"r²SCAN": 1.64, "LAK": 1.78, "HSE06": 1.7}}, {"line": "Zn 2p of atom 28", "is": "the most changed metal within 4 Å", "neighbours": "O at 1.91, 1.99, 1.99 and 2.03 Å; nearest metal Zn at 2.78 Å", "from_the_defect_Å": 2.46, "in_the_perfect_film": "O at 1.92, 1.94, 2.01 and 2.02 Å; nearest metal Zn at 2.74 Å", "moved_from_there_Å": 0.17, "initial-state_shift_in_r²SCAN_eV": 0.75, "of_which_the_change_from_the_perfect_film_eV": 0.38, "shift_with_the_hole_eV": {"r²SCAN": 0.79, "LAK": 0.81, "HSE06": 0.81}}], "other_atoms_within_4_Å": {"columns": "the atom (and its neighbours), its distance from the defect in Å, its initial-state shift in r²SCAN, and the change in that from the perfect film, in eV", "rows": ["O 154 (Ga2Zn) 2.23 0.73 0.20", "Zn 26 (4 O) 2.51 0.32 0.11", "Zn 61 (4 O) 2.53 -0.11 0.30", "O 122 (Zn4) 2.80 0.06 -0.05", "O 92 (Zn4) 2.81 0.28 0.09", "Zn 54 (4 O) 2.86 0.14 0.08", "Ga 20 (4 O) 2.93 0.39 0.06", "O 81 (Ga3) 3.01 0.45 0.02", "O 142 (GaZn3) 3.16 0.95 0.04", "Zn 34 (4 O) 3.26 0.78 0.08", "O 98 (GaZn3) 3.27 0.65 0.19", "Zn 69 (4 O) 3.37 0.21 0.06", "O 86 (Zn3, was Zn4) 3.53 -0.26 0.09", "Zn 37 (4 O) 3.60 0.24 -0.05", "O 141 (GaZn3) 3.64 0.56 0.01", "Ga 14 (4 O) 3.64 0.55 0.14", "O 76 (GaZn3) 3.66 0.71 0.03", "Zn 31 (4 O) 3.67 0.39 0.09", "O 126 (GaZn3) 3.69 1.10 0.06", "O 140 (Ga2Zn2, was Ga2Zn) 3.73 0.95 0.67", "Zn 68 (4 O) 3.88 0.67 -0.02", "Ga 13 (4 O) 3.90 0.24 -0.02", "O 139 (Zn4) 3.99 -0.19 0.25"]}, "initial-state_shifts_in_r²SCAN_of_the_cell's_83_O_other_than_a_hydroxyl's": {"mean_change_from_the_perfect_film_of_the_12_within_4_Å_eV": 0.13, "greatest_eV": {"here": 1.1, "at_the_same_sites_in_the_perfect_film": 1.04}, "number_over_+0.8_eV": {"here": 4, "at_the_same_sites_in_the_perfect_film": 3}}, "rough_addition_to_the_shifts_beside_the_defect_if_it_were_alone,_with_no_background_or_free_carriers,_as_a_point_charge_in_the_film's_calculated_static_permittivity_eV": 0.25, "mean_seconds_for_one_hole_on_16_vCPUs,_with_the_last_two_starting_from_r²SCAN's_orbitals": {"the start in PBEsol": 270, "r²SCAN": 357, "LAK": 346, "HSE06": 2966}, "run_times": ["r²SCAN ground state, with core levels and field gradients, in VASP, 2 runs (156 to 157 atoms): 458 to 521 s each on 16 vCPUs (AMD EPYC).", "single points with a core hole in r²SCAN, then LAK, then HSE06, in VASP, 2 runs (157 atoms): 3,676 to 4,206 s each on 16 vCPUs (AMD EPYC).", "LAK ground state, with core levels and field gradients, in VASP (157 atoms): 390 s on 16 vCPUs (AMD EPYC).", "HSE06 ground state, with core levels and field gradients, in VASP (157 atoms): 3,104 s on 16 vCPUs (Intel Xeon)."]}